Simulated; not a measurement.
{"formula": "CdZnTe2", "space_group": "R3m", "property": "electronic permittivity and Born charges", "method": {"name": "HSE06 perturbation theory, with the ions held, on the structure from r²SCAN+rVV10", "program": "dft", "known_error": "In our tests of HSE06 on 19 crystals without moments, the electronic permittivity was typically 2% from the measured one, and at worst 35% too low."}, "notes": ["Those differ slightly, which adds to the error of any difference between the runs, and can by itself fail a check.", "The indices and the reflectance, at normal incidence, hold well below the gap and above the vibrations, and the polarisability is by Clausius and Mossotti's relation. A single permittivity is a mean over directions, and the single index and the reflectance follow from the mean electronic permittivity. The principal indices are listed lowest first, and the birefringence is their spread.", "Tensors have x along a and y in the plane of a and b, and a Born tensor is that of the atom at its site's listed position, with a row for each direction of the field. An element's sites are numbered in the structure's order.", "The structure's stability wasn't tested in HSE06.", "The values leave out spin–orbit coupling.", "The remaining notes are on the crystal's structure and ground state.", "The gap in r²SCAN+rVV10 is typically 20 to 30% too narrow, by our tests.", "With spin–orbit coupling a gap in r²SCAN+rVV10 is usually too narrow, so it needn't be nearer the real one than the gap without."], "caution": "Some of these results are doubtful; see the notes after them.", "structure": {"cell": {"a": 4.446, "c": 21.933}, "sites": [["Cd", "3a", 0, 0, 0], ["Zn", "3a", 0, 0, 0.4977], ["Te", "3a", 0, 0, 0.128], ["Te", "3a", 0, 0, 0.6176]], "relaxed_in": "r²SCAN+rVV10", "starting_structure": "a calculated one from the Alexandria database"}, "values": {"electronic_permittivity": 7.24, "refractive_index": 2.69, "principal_refractive_indices": [2.686, 2.686, 2.703], "birefringence": 0.018, "reflectance_below_the_gap": 0.21, "electronic_polarisability_Å3_per_formula_unit": 20.2, "electronic_permittivity_tensor": [[7.21, 0, 0], [0, 7.21, 0], [0, 0, 7.31]], "born_charges_e": [{"site": "Cd", "mean": 2.13, "tensor": [[2.08, 0, 0], [0, 2.08, 0], [0, 0, 2.23]]}, {"site": "Zn", "mean": 2.12, "tensor": [[2.16, 0, 0], [0, 2.16, 0], [0, 0, 2.03]]}, {"site": "Te1", "mean": -2.12, "tensor": [[-2.22, 0, 0], [0, -2.22, 0], [0, 0, -1.94]]}, {"site": "Te2", "mean": -2.12, "tensor": [[-2.02, 0, 0], [0, -2.02, 0], [0, 0, -2.33]]}]}, "ground_state": {"method": "r²SCAN+rVV10", "program": "dft", "energy_above_hull_meV_per_atom": 21, "magnetic_order": "none"}, "notes_on_the_results": {"notes": ["The field's first k-mesh was too coarse, so HSE06's response is from a finer one.", "Where the gap without exact exchange is narrow or closed, as it is here, HSE06's electronic permittivity can be far off.", "The remaining notes are on the crystal's structure and ground state.", "Another structure of this formula, one from the Materials Project in space group I-42d, lies 18 meV per atom below the crystal."]}, "run_times": {"this_property": ["HSE06 single point (4 atoms, 64 k-points): 12 s on 16 vCPUs (AMD EPYC).", "HSE06 DFPT permittivity and Born charges with their ground state (4 atoms, 64 k-points): 3.8 min on 16 vCPUs (AMD EPYC).", "HSE06 DFPT permittivity and Born charges with their ground state (4 atoms, 256 k-points, 864-point k-mesh for the field's response in a reduced basis, 2,048-point k-mesh for the sum of the electric susceptibility, 3×3×3 k-mesh for the exact exchange in that response): 7.7 min on 32 vCPUs (AMD EPYC).", "r²SCAN DFPT permittivity and Born charges with their ground state (4 atoms, 64 k-points): 45 s on 4 vCPUs (AMD EPYC).", "r²SCAN DFPT permittivity and Born charges with their ground state (4 atoms, 196 k-points, 784-point k-mesh for the density and further k-points of its own for the field's response): 57 s on 4 vCPUs (AMD EPYC).", "Together these used 5.3 vCPU-hours."]}}